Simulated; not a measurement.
{"formula": "Tl2Au2P2Se6", "space_group": "C2/m", "property": "spin–orbit splittings at the band edges", "method": {"name": "r²SCAN with spin–orbit coupling", "program": "dft", "known_error": "In our tests on 11 semiconductors with no atom heavier than tellurium, r²SCAN's split-off energies were typically 5% under the measured ones (in Carrier and Wei, arXiv:cond-mat/0403409), while its gaps are usually too narrow, and its spin splittings have had only one test against measurement (Sakano et al., arXiv:1205.3005)."}, "notes": ["The bands, and so the gap, were made self-consistent with spin–orbit coupling, with no atom moved.", "The crystal has an inversion, which with time reversal keeps every level twofold, so no band's spins are split.", "Coordinates of k are in the reciprocal axes of the conventional cell.", "The remaining notes are on the crystal's structure and ground state.", "Without spin–orbit coupling, a narrow gap in r²SCAN+rVV10 of a compound of Sb, Te, Hg or Tl can be too wide as well as too narrow."], "values": {"r²SCAN_gap_without_the_coupling_eV": 1.14, "r²SCAN_gap_with_the_coupling_eV": 1.1, "valence_top_at": "zone-boundary point k = (1, 0, −0.5)", "conduction_bottom_at": "near k = (0.33, 0, −0.5)", "valence_spin_splitting_meV": 0, "valence_spin_splitting_coefficient_α_eV_Å": 0, "conduction_spin_splitting_meV": 0, "conduction_spin_splitting_coefficient_α_eV_Å": 0}, "structure": {"cell": {"a": 12.248, "b": 7.163, "c": 8.363, "beta": 121.6}, "sites": [["Tl", "4i", 0.2186, 0, 0.7731], ["Au", "4g", 0, 0.2673, 0], ["P", "4i", 0.4664, 0, 0.3463], ["Se", "4i", 0.2598, 0, 0.1826], ["Se", "8j", 0.0604, 0.2435, 0.3262]], "relaxed_in": "r²SCAN+rVV10", "starting_structure": "a measured one from the Crystallography Open Database"}, "ground_state": {"method": "r²SCAN+rVV10", "program": "dft", "energy_above_hull_meV_per_atom": 0, "magnetic_order": "none"}, "notes_on_the_results": {"notes": ["Without the coupling, neither edge is a threefold level that lies clear of the other bands, so no split-off energy is given."]}, "run_times": {"this_property": ["r²SCAN single point, 2 runs (12 atoms): 9 s (36 k-points) and 20 s (120 k-points) on 4 vCPUs (AMD EPYC).", "r²SCAN single point with band energies (12 atoms, 36 k-points, bands at 68 k-points): 10 s on 16 vCPUs (AMD EPYC).", "r²SCAN single point with band energies, 2 runs (12 atoms, 36 k-points): 13 s (bands at 15 k-points) and 20 s (bands at 44 k-points) on 4 vCPUs (AMD EPYC).", "r²SCAN+SOC single point with band energies (12 atoms, 36 k-points, with a search for the band edges over many further k-points): 21 s on 16 vCPUs (AMD EPYC).", "Together these used 12 vCPU-minutes."]}}